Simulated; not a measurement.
{"formula": "Sc6As3P2Te", "space_group": "C2/m", "property": "relaxed structure and formation energy", "method": {"name": "r²SCAN", "program": "dft", "known_error": "On compounds other than oxides and halides in our tests, it missed measured formation enthalpies by 0.06 eV per atom and volumes by 1.6% on average. Its competing phases and elements may have used any of our builds. Put on one zero, their energies agreed within 0.13 meV per atom in nine of ten, but about one magnetic run in fifty ended in another state."}, "notes": ["A learned potential took the relaxation's first steps, and DFT finished it. No distortion of lower symmetry was looked for, except any that an order of spins or orbitals brings, so the crystal may be unstable against one.", "The values with spin–orbit coupling rest on a further run, with no atom moved. All the others leave it out.", "The hull is built from a list of measured and predicted phases of these elements, in the same method. Most of those were relaxed by a learned potential and then loosely by DFT, which in a few left the potential's cell as it was.", "In our tests the cohesive energies of 22 transition metals missed by 0.4 eV per atom on average, and a compound carries its elements' errors in proportion.", "The states at the Fermi level are averaged over about 0.1 eV.", "A label such as Sc1 counts that element's sites, in the structure's order.", "The formation energy is relative to hcp Sc (ferromagnetic in r²SCAN, unlike the real metal; the moments lower that metal by about 40 meV per Sc atom), black As (not its usual form), black P (measured enthalpies usually start from red P or else from white P, which lies higher) and trigonal Te.", "Our list of phases has no other structure of this formula, so none was compared."], "values": {"formation_energy_eV_per_atom": -1.589, "energy_above_hull_meV_per_atom": 36, "cohesive_energy_eV_per_atom": 5.07, "band_gap_eV": 0.0, "states_at_fermi_level_per_eV_per_atom": 0.19, "unenhanced_sommerfeld_coefficient_mJ_per_K2_per_mol_of_atoms": 0.45, "density_g_per_cm3": 4.57, "volume_Å3_per_atom": 20.71, "magnetic_order": "none", "formation_energy_with_spin_orbit_eV_per_atom": -1.588, "band_gap_with_spin_orbit_eV": 0.0, "states_at_fermi_level_with_spin_orbit_per_eV_per_atom": 0.19, "dimensions_of_bonding": 3, "is_polar": false, "nearest_neighbours_Å": {"Sc–As": 2.64, "Sc–P": 2.66, "Sc–Te": 2.87}, "neighbours": {"Sc1": "3 P (1 at 2.66 and 2 at 2.71 Å) and 3 As (2 at 2.79 and 1 at 2.80 Å) [ScP₃As₃ octahedron]", "Sc2": "3 As (1 at 2.65 and 2 at 2.80 Å), 2 P at 2.71 Å and 1 Te at 2.90 Å [ScAs₃P₂Te octahedron, angles 85 to 94°]", "Sc3": "3 As (2 at 2.64 and 1 at 2.76 Å), 1 P at 2.69 Å, 2 Te at 2.87 Å and 1 Sc at 3.57 Å [ScAs₃PTe₂ octahedron, angles 85 to 95°]", "As1": "6 Sc (4 at 2.64 and 2 at 2.80 Å)", "As2": "6 Sc at 2.65 to 2.80 Å", "P": "6 Sc (1 at 2.66, 1 at 2.69 and 4 at 2.71 Å)", "Te": "6 Sc (4 at 2.87 and 2 at 2.90 Å)"}, "lowest_mixture_of_other_formulas": [{"formula": "ScAs", "space_group": "Fm-3m", "share_of_atoms": 0.5, "formation_energy_eV_per_atom": -1.593, "structure_is_from": "the Materials Project"}, {"formula": "Sc3P2Te", "space_group": "P6_3/mmc", "share_of_atoms": 0.5, "formation_energy_eV_per_atom": -1.657, "structure_is_from": "Alexandria"}], "energy_above_that_mixture_meV_per_atom": 36}, "structure": {"cell": {"a": 16.886, "b": 3.878, "c": 7.793, "beta": 103.11}, "sites": [["Sc", "4i", 0.1701, 0, 0.0795], ["Sc", "4i", 0.1761, 0, 0.596], ["Sc", "4i", 0.4956, 0, 0.227], ["As", "2a", 0, 0, 0], ["As", "4i", 0.3369, 0, 0.6674], ["P", "4i", 0.3322, 0, 0.1652], ["Te", "2c", 0, 0, 0.5]], "relaxed_in": "r²SCAN", "before_relaxation": {"source": "a calculated one from the Alexandria database", "space_group": "C2/m", "cell": {"a": 16.877, "b": 3.877, "c": 7.807, "beta": 102.96}, "sites": [["Sc", "4i", 0.1702, 0, 0.0789], ["Sc", "4i", 0.1764, 0, 0.5977], ["Sc", "4i", 0.4947, 0, 0.227], ["As", "2a", 0, 0, 0], ["As", "4i", 0.3376, 0, 0.6672], ["P", "4i", 0.3318, 0, 0.1648], ["Te", "2c", 0, 0, 0.5]]}}, "notes_on_the_results": {"notes": ["Through its 3 As and 3 P, Sc1 shares edges with 12 Sc, and corners with 6 Sc (Sc–P/As–Sc 173 to 180°). Through its 3 As, 2 P and 1 Te, Sc2 shares edges with 12 Sc, and corners with 6 Sc (Sc–As/P/Te–Sc 173 to 180°). Through its 3 As, 1 P and 2 Te, Sc3 shares edges with 12 Sc, and corners with 6 Sc (Sc–As/P/Te–Sc 175 to 180°).", "No lower state came from starting with parallel spins."]}, "run_times": {"relaxation_and_ground_state": ["The learned potential PET-MAD, first guess at the structure, which DFT may not use (12 atoms): 8 s on 4 vCPUs (AMD EPYC).", "r²SCAN single point, 2 runs (12 atoms): 15 s (36 k-points, spin-polarised) and 19 s (162 k-points, light settings) on 4 vCPUs (AMD EPYC).", "r²SCAN single point, 3 runs (12 atoms): from 9 s (162 k-points, spin-polarised, light settings) to 14 s (392 k-points) on 16 vCPUs (AMD EPYC), summing to 33 s.", "r²SCAN relaxation (12 atoms, 160 k-points, 4 steps): 13 s on 16 vCPUs (AMD EPYC).", "r²SCAN single point with band energies (12 atoms, 200 k-points, bands at 282 k-points): 17 s on 16 vCPUs (AMD EPYC).", "r²SCAN single point with density of states (12 atoms, 80 k-points, 640-point k-mesh for the density of states): 10 s on 16 vCPUs (AMD EPYC).", "r²SCAN+SOC single point with density of states (12 atoms, 80 k-points, 640-point k-mesh for the density of states): 42 s on 16 vCPUs (AMD EPYC).", "Together these used 33 vCPU-minutes."]}}